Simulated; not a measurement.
{"subject": "Segregation of In to the coincidence interface of Cu(111) with bcc Ta(110)", "series": ["Guests at the coincidence interface of Cu(111) with bcc Ta(110), in which the guest changes", "In at the interfaces of Cu (fcc), in which the other material or the faces that meet changes"], "method": "Plane-wave PAW r²SCAN, at a cutoff of 450 eV, with no spin–orbit coupling, zero-point energy or entropy. The periodic cell has 138 sites and one guest for every 0.78 nm² of the interface, 8.8 Å from its images. Its size is fixed, and its second interface, whose atoms are held, is 14.7 Å away across the Cu. The learned potential PET-MAD proposed forms at the interface from 43 starts. r²SCAN relaxed 9 of those forms, mostly the likeliest to be lowest. The perfect crystal, in a cell of 108 sites, was searched likewise. The starts had the guest both on sites and in holes, and an atom that it replaces goes to the perfect crystal. A guest beside a vacancy wasn't tried, and a large one may lie lower there. Nor was it tried on the sites of the Ta or inside that, where it may lie lower. Relaxations ran to 0.015 eV/Å, looser than the program's default, on 5 k-points with a Gaussian smearing of 0.25 eV. Each energy is a single point on 31 k-points, at a smearing of 0.15 eV, with a search for lower electronic states, extrapolated to no smearing. In those the program solves a few k-points and interpolates to the rest, which isn't its default, and the search's trials take a coarser mesh. The other cells' meshes are about as dense. The other methods are such single points on r²SCAN's lowest structures, scaled to their own volume of Cu: PBEsol (360 eV, lengths × 0.9964) and RPBE (360 eV, lengths × 1.0269). Neighbours are an element's atoms up to 1.25 times as far as its nearest. A segregation energy is a form's energy less that of the guest's lowest form in the perfect crystal, so a negative one means that the interface binds it. Whether the guest would dissolve or precipitate isn't tested.", "known_errors": "In our tests on 6 cases at interfaces, twice the area moved the lowest segregation energy by 0.04 eV on average (8% of the mean size, and at most 0.11 eV), and the change in the work of separation by 0.07 eV on average (8% of the mean size, and at most 0.18 eV). Harder searches on other potentials found a form over 0.05 eV lower, in the bulk or at the interface, in none of 20 random cases, and on the faces in 4 of 20. None of those tests had a compound wire or SiO2. ", "lab_check": "Too few measurements could be compared to pass or fail our segregation energies at interfaces. Against the only one, a loosely measured enthalpy at Al's interface with Al₂O₃, r²SCAN bound the guest too weakly, by 57% of the measured size.", "clean_interface": {"method": "r²SCAN", "surface_cells_of_wire_and_partner": [14, 10], "angle_between_their_shortest_lattice_vectors_deg": 10.2, "wire_strain_percent": 0, "partner_principal_strains_percent": [3.1, -2.7], "wire_thickness_A": 14.7, "partner_thickness_A": 9.2, "wire_atoms_in_a_full_layer": 14, "wire_atoms_added_at_the_interface": 0, "wires_outer_layers": [{"atoms": 14, "spacing_from_the_partners_first_layer_A": 2.31}], "pairs_across_the_interface": {"Cu-Ta": {"shortest_A": 2.53, "within_3.62_A": {"pairs_per_nm2": 58.1, "mean_A": 2.99}}}, "work_of_separation_J_m2": 3.49, "work_of_parting_one_layer_within_the_wire_J_m2": 3.08, "found_by": "learned potentials' searches over translations and the number of the wire's atoms, with the lowest forms relaxed in r²SCAN. The orientation and termination were chosen, and the interface was kept sharp."}, "in_the_perfect_crystal": [{"form": "in place of Cu", "r²SCAN": {"site_without_the_guest": {"neighbours": "12 Cu at a mean 2.53 Å", "Voronoi_volume_A3": 11.4}, "guest_to_neighbours_A": {"Cu": [2.61, 2.62, 2.62, 2.62, 2.62, 2.62, 2.62, 2.62, 2.62, 2.62, 2.62, 2.62]}, "guest_Voronoi_volume_A3": 12.6, "largest_move_of_the_host_A": 0.09, "guest_Bader_charge_e": 0.42}}], "at_the_interface": [{"form": "in place of Cu, 1.0 Å from the plane", "such_places_per_nm2": 1.29, "r²SCAN": {"site_without_the_guest": {"neighbours": "9 Cu at a mean 2.60 Å and 4 Ta at a mean 2.97 Å", "Voronoi_volume_A3": 13.2}, "guest_to_neighbours_A": {"Cu": [2.58, 2.58, 2.59, 2.62, 2.65, 2.67, 2.73, 2.75, 2.81], "Ta": [2.8, 3.07, 3.18, 3.25]}, "guest_Voronoi_volume_A3": 14.5, "largest_move_of_the_host_A": 0.14, "guest_Bader_charge_e": 0.11, "segregation_energy_eV": -0.31}}, {"form": "in place of Cu, 1.0 Å from the plane (the roomiest site)", "such_places_per_nm2": 1.29, "r²SCAN": {"site_without_the_guest": {"neighbours": "9 Cu at a mean 2.60 Å and 4 Ta at a mean 2.98 Å", "Voronoi_volume_A3": 13.2}, "guest_to_neighbours_A": {"Cu": [2.58, 2.59, 2.6, 2.63, 2.66, 2.68, 2.71, 2.72, 2.8], "Ta": [2.81, 3.05, 3.17, 3.25]}, "guest_Voronoi_volume_A3": 14.4, "largest_move_of_the_host_A": 0.17, "guest_Bader_charge_e": 0.11, "segregation_energy_eV": -0.3}}, {"form": "in place of Cu, 3.1 Å from the plane", "such_places_per_nm2": 1.29, "r²SCAN": {"site_without_the_guest": {"neighbours": "12 Cu at a mean 2.56 Å", "Voronoi_volume_A3": 11.8}, "guest_to_neighbours_A": {"Cu": [2.58, 2.59, 2.6, 2.62, 2.62, 2.62, 2.63, 2.69, 2.7, 2.71, 2.71, 2.76]}, "guest_Voronoi_volume_A3": 13.2, "largest_move_of_the_host_A": 0.17, "guest_Bader_charge_e": 0.39, "segregation_energy_eV": -0.3}}, {"form": "in place of Cu, 3.2 Å from the plane", "such_places_per_nm2": 1.29, "r²SCAN": {"site_without_the_guest": {"neighbours": "12 Cu at a mean 2.56 Å", "Voronoi_volume_A3": 11.8}, "guest_to_neighbours_A": {"Cu": [2.59, 2.59, 2.6, 2.62, 2.62, 2.63, 2.63, 2.67, 2.69, 2.72, 2.73, 2.75]}, "guest_Voronoi_volume_A3": 13.2, "largest_move_of_the_host_A": 0.26, "guest_Bader_charge_e": 0.4, "segregation_energy_eV": -0.29}}, {"form": "in place of Cu, 1.0 Å from the plane", "such_places_per_nm2": 1.29, "r²SCAN": {"site_without_the_guest": {"neighbours": "9 Cu at a mean 2.58 Å and 3 Ta at a mean 2.84 Å", "Voronoi_volume_A3": 12.9}, "guest_to_neighbours_A": {"Cu": [2.58, 2.59, 2.6, 2.6, 2.61, 2.64, 2.72, 2.78, 2.82], "Ta": [2.83, 3.02, 3.08, 3.44]}, "guest_Voronoi_volume_A3": 14.3, "largest_move_of_the_host_A": 0.24, "guest_Bader_charge_e": 0.11, "segregation_energy_eV": -0.26}}, {"form": "in place of Cu, 1.0 Å from the plane", "such_places_per_nm2": 1.29, "r²SCAN": {"site_without_the_guest": {"neighbours": "9 Cu at a mean 2.58 Å and 3 Ta at a mean 2.84 Å", "Voronoi_volume_A3": 13.0}, "guest_to_neighbours_A": {"Cu": [2.58, 2.59, 2.59, 2.61, 2.63, 2.68, 2.68, 2.77, 2.83], "Ta": [2.83, 3.02, 3.06, 3.43]}, "guest_Voronoi_volume_A3": 14.4, "largest_move_of_the_host_A": 0.27, "guest_Bader_charge_e": 0.1, "segregation_energy_eV": -0.25}}, {"form": "in place of Cu, 3.4 Å from the plane (the tightest site)", "such_places_per_nm2": 1.29, "r²SCAN": {"site_without_the_guest": {"neighbours": "12 Cu at a mean 2.52 Å", "Voronoi_volume_A3": 11.2}, "guest_to_neighbours_A": {"Cu": [2.58, 2.58, 2.58, 2.59, 2.59, 2.6, 2.6, 2.61, 2.61, 2.62, 2.63, 2.66]}, "guest_Voronoi_volume_A3": 12.5, "largest_move_of_the_host_A": 0.3, "guest_Bader_charge_e": 0.41, "segregation_energy_eV": 0.15}}], "lowest_form": {"segregation_energy_eV": {"r²SCAN": -0.31, "PBEsol": -0.28, "RPBE": -0.33}, "agreement": "The methods agree on the sign. In r²SCAN, PBEsol and RPBE the interface binds the guest. They span 0.05 eV, or 15% of the largest."}, "cohesion": {"method": "The cell is parted between its two materials by 13 Å of vacuum, with a dipole correction, and relaxed. The change in the work of separation is the guest's energy on the faces less that in its lowest form at the interface (Rice and Wang's measure), so a positive one strengthens it and a negative one embrittles it. This is ideal brittle parting, with no plasticity, and it matters only as far as the guest gathers there. r²SCAN relaxed 3 of the potential's forms on the faces. The two materials stay joined at the cell's second interface.", "lab_check": "This sort missed its lab check, of the sign of a guest's effect on adhesion. With the guest in the lowest form that counted on either face, r²SCAN (in some cases r²SCAN+rVV10) had the right sign in 12 of 13 cases where it lowers a measured adhesion, and in 6 of 11 where it raises one (3 of 11 before we found values on oxides' faces unsound, and stopped counting them). With the guest kept on the wire's face those were 9 of 13 and 9 of 11. Most of the measurements are loose, and a bare face can be far more reactive than a real one.", "doubts": ["Some of these results are doubtful; see the notes after them."], "with_the_guest_on_the_face_of_the_wire": {"form": "in place of Cu, 0.7 Å beyond the outermost plane of the face of Cu", "r²SCAN": {"site_without_the_guest": {"neighbours": "9 Cu at a mean 2.52 Å"}, "guest_off_that_site_A": 0.67, "guest_to_neighbours_A": {"Cu": [2.65, 2.65, 2.65, 2.65, 2.66, 2.66, 3.06, 3.06, 3.06]}, "largest_move_of_the_host_A": 0.09, "guest_Bader_charge_e": 0.33, "change_in_work_function_eV": -0.09, "segregation_energy_eV": -1.22}, "change_in_work_of_separation_eV_per_guest": {"r²SCAN": -0.91, "PBEsol": -0.9, "RPBE": -0.67}, "at_this_coverage": {"r²SCAN": {"J_m2": -0.19, "percent_of_the_clean_work": -5.4}}, "agreement": "The methods agree on the sign. In r²SCAN, PBEsol and RPBE it lowers the work of separation of the interface. They span 0.24 eV, or 26% of the largest."}, "with_the_guest_on_the_face_of_the_other_material": {"form": "added, 2.3 Å beyond the outermost plane of the face of Ta", "r²SCAN": {"guest_to_neighbours_A": {"Ta": [2.89, 2.89, 3.19, 3.19]}, "largest_move_of_the_host_A": 0.06, "guest_Bader_charge_e": -0.1, "change_in_work_function_eV": -0.33, "segregation_energy_eV": -0.8}, "change_in_work_of_separation_eV_per_guest": {"r²SCAN": -0.49, "PBEsol": -0.4}, "at_this_coverage": {"r²SCAN": {"J_m2": -0.1, "percent_of_the_clean_work": -2.9}}}, "notes_on_the_results": {"doubts": ["The clean Cu parts more easily within itself, so this isn't where the joint would break, and its own atoms may also gain by staying on the other face."]}}, "structure": {"about": "The lowest form at the interface, relaxed in r²SCAN, in Å, from the guest outwards. The interface is normal to z.", "cell": [[7.585, 4.379, 0.0], [-2.528, 8.758, 0.0], [0.913, 1.747, 23.986]], "atoms": "In 0.00 0.00 0.00; Cu 1.28 2.24 0.10; Cu 1.18 0.63 -2.21; Cu 2.58 -0.23 -0.15; Cu -1.26 -2.29 0.00; Cu -1.68 2.04 0.07; Cu -1.47 0.59 -2.15; Cu 1.22 -2.42 -0.33; Cu -0.14 -1.59 -2.24; Ta -1.39 -0.37 2.40; Cu -2.80 -0.22 0.08; Ta 1.97 0.57 2.29; Ta 0.94 -2.10 2.20; Ta -0.29 2.28 2.30; Cu -0.17 2.73 -2.07; Cu 2.41 -1.59 -2.29; Cu -2.68 -1.59 -2.10; Cu -0.29 4.14 -0.01; Cu 3.70 1.97 -0.02; Cu 2.39 2.81 -2.09; Cu 3.61 -2.37 -0.11; Cu 3.67 0.62 -2.21; Cu -0.19 1.31 -4.21; Ta -2.37 -2.99 2.26; Cu -2.70 2.77 -2.23; Ta -3.59 1.38 2.26; Cu -0.16 -4.46 -0.34; Cu 1.10 -0.85 -4.28; Cu -3.96 0.61 -2.12; Cu -1.45 -0.87 -4.23; Cu -1.42 -3.73 -2.26; Ta 0.32 0.08 4.59; Cu -4.06 2.18 -0.15; Cu 1.14 -3.82 -2.32; Ta 2.98 3.16 2.29; Ta 4.24 -1.22 2.22; Cu 2.36 4.38 -0.01; Cu 2.36 1.34 -4.24; Cu -2.57 -4.44 -0.11; Cu -2.71 1.31 -4.24; Ta -0.05 -4.76 2.19; Ta -0.68 -2.55 4.52; Cu -0.15 -3.05 -4.30; Ta -1.95 1.85 4.58; Ta 0.73 4.91 2.26; Ta 2.60 -1.66 4.51; Ta 1.33 2.72 4.58; Cu 1.08 4.95 -2.15; Ta -2.98 -0.79 4.62; Cu 1.08 3.50 -4.18; Cu 3.65 -0.84 -4.30; Cu -1.42 3.49 -4.28; Cu 2.39 -3.05 -4.31; Cu -3.97 -0.86 -4.19; Cu -2.69 -3.03 -4.27; Ta 3.61 0.96 4.56; Cu -0.20 -0.14 -6.29; Ta -0.94 4.47 4.52; Cu 1.06 2.05 -6.27; Cu 2.35 -0.13 -6.31; Cu -1.45 2.05 -6.32; Cu 1.11 -2.32 -6.34; Cu -2.72 -0.14 -6.28; Cu -1.44 -2.33 -6.31; Cu -2.71 -5.94 -2.22; Cu -1.42 -5.23 -4.28; Ta -1.32 -0.34 6.91; Ta -1.70 -5.18 4.51; Ta 1.97 0.52 6.88; Ta 0.96 -2.10 6.83; Ta -0.31 2.29 6.90; Ta 2.34 5.34 4.56; Cu 2.36 5.71 -4.22; Cu -0.16 4.24 -6.33; Cu 3.64 -2.31 -6.35; Cu -3.97 2.06 -6.31; Cu -0.16 -4.51 -6.35; Cu -3.98 -2.32 -6.28; Ta -2.32 -2.97 6.85; Ta -3.59 1.40 6.89; Cu 2.34 4.25 -6.26; Ta 4.25 -1.23 6.83; Ta 2.98 3.15 6.91; Cu -2.68 -4.50 -6.34; Ta -0.06 -4.73 6.83; Cu 1.05 0.58 -8.31; Ta 0.71 4.91 6.86; Cu -1.47 0.59 -8.34; Cu -0.18 -1.61 -8.35; Cu -0.19 2.79 -8.38; Cu 2.36 -1.60 -8.40; Cu -2.73 -1.61 -8.32; Cu 2.31 2.79 -8.30; Cu 3.61 0.58 -8.35; Ta 0.35 0.08 9.16; Cu -2.71 2.80 -8.40; Cu -4.00 0.61 -8.33; Cu 1.09 -3.78 -8.42; Cu -1.43 -3.78 -8.41; Ta -0.67 -2.54 9.11; Ta -1.96 1.88 9.20; Ta 2.61 -1.66 9.12; Ta 1.33 2.71 9.19; Ta -2.93 -0.80 9.22; Cu 1.09 4.99 -8.41; Ta 3.64 0.94 9.15; Ta -0.95 4.51 9.14; Cu -0.19 1.30 -10.39; Cu 1.05 -0.88 -10.39; Cu -1.46 -0.92 -10.35; Ta -1.71 -5.16 9.10; Cu 2.29 1.32 -10.31; Cu -2.69 -5.95 -8.44; Cu -2.73 1.34 -10.39; Ta 2.32 5.34 9.14; Cu -0.20 -3.06 -10.50; Cu 1.09 3.54 -10.44; Cu -4.02 -0.84 -10.30; Cu 3.57 -0.88 -10.49; Cu -1.46 3.51 -10.48; Cu 2.32 -3.07 -10.50; Cu -2.74 -3.09 -10.40; Cu -0.73 -0.69 11.42; Cu 1.93 -0.48 11.43; Cu 0.62 1.54 11.52; Cu 0.81 -2.68 11.34; Cu -5.24 1.37 -10.52; Cu -2.02 -2.86 11.33; Cu -1.46 -5.21 -10.56; Cu -1.80 1.54 11.71; Cu 3.10 1.71 11.56; Cu -0.47 3.68 11.53; Cu -3.17 -0.54 11.73; Cu 4.41 -0.67 11.34; Cu -4.20 1.70 11.40; Cu 2.00 3.85 11.51; Cu -2.90 3.88 11.33; Cu 0.74 5.89 11.41"}, "run_times": ["relaxations with the learned potential PET-MAD, which propose the guest's sites, 3 runs (108 to 138 atoms): 85 to 381 s each on 16 vCPUs (AMD EPYC, Intel Xeon).", "r²SCAN relaxation, 15 runs (108 to 138 atoms): 95 to 922 s each on 8 vCPUs (AMD EPYC, Intel Xeon).", "r²SCAN single point, with a search for lower electronic states, in the DFT code, 11 runs (108 to 139 atoms): 354 to 4,506 s each on 16 vCPUs (AMD EPYC, Intel Xeon).", "PBEsol stresses of the perfect crystal, for its lattice, in the DFT code (1 atoms): 4 s on 16 vCPUs (AMD EPYC).", "PBEsol single point, with a search for lower electronic states, in the DFT code, 2 runs (108 atoms): 319 to 676 s each on 8 vCPUs (AMD EPYC, Intel Xeon).", "RPBE stresses of the perfect crystal, for its lattice, in the DFT code (1 atoms): 5 s on 16 vCPUs (AMD EPYC).", "RPBE single point, with a search for lower electronic states, in the DFT code, 2 runs (108 atoms): 466 to 721 s each on 8 vCPUs (AMD EPYC, Intel Xeon).", "r²SCAN single point, with a search for lower electronic states, in the DFT code (138 atoms): 59 s on one H200.", "PBEsol single point, with a search for lower electronic states, in the DFT code, 3 runs (138 to 139 atoms): 912 to 1,271 s each on 16 vCPUs (AMD EPYC, Intel Xeon).", "PBEsol single point, with a search for lower electronic states, in the DFT code, 2 runs (138 atoms): 29 to 37 s each on one H100.", "RPBE single point, with a search for lower electronic states, in the DFT code, 3 runs (138 to 139 atoms): 674 to 1,803 s each on 16 vCPUs (Intel Xeon).", "RPBE single point, with a search for lower electronic states, in the DFT code (138 atoms): 28 s on one H100.", "r²SCAN relaxation (138 atoms): 17 s on one H200.", "r²SCAN relaxation, 4 runs (138 to 139 atoms): 501 to 685 s each on 16 vCPUs (AMD EPYC, Intel Xeon).", "r²SCAN single point, with a search for lower electronic states, in the DFT code (138 atoms): 87 s on one H100.", "RPBE single point, with a search for lower electronic states, in the DFT code (138 atoms): 44 s on one H200."]}